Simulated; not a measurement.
{"formula": "Na2VO(P2O7)", "space_group": "P4bm", "property": "orbital make-up of the electronic states", "method": {"name": "r²SCAN+U (U = 1 eV on V), with Löwdin's projections of the states", "program": "our DFT code", "known_error": "In our tests on eleven compounds of Cr to Ni, VASP's U, which acts on other orbitals than our DFT code's, gave the d states 1 to 9 points more of the valence edge, in one made the lowest empty state another band's, and moved the d states' centre up by up to 0.4 eV and the anion's p down by up to 0.6 in the five where those were compared, while another choice of orbitals often changes a share by 10 to 60% of itself."}, "notes": ["Our DFT code projects the states on free atoms' orbitals, made orthogonal by Löwdin's method, and our own script averages over energy, so counts and shares are approximate.", "A shell's centre is the mean energy of the middle 80% of its filled states, over all its element's atoms, and its marks are the means around their 10% and 90% points. Its count includes its share of the bonds, so a formally empty shell has one too.", "Energies are from the valence-band top, and states are counted down to −12 eV. A shell may have gaps between its marks, so its centre is a mean and needn't be a level. Weight in a distant band can pull a mark far out, and the centre too.", "The U lowers the filled states of the shell that it acts on and raises the empty ones, so these figures depend on its size.", "The shares of the highest filled and the lowest empty state are means over any states that are degenerate with them. Those within 0.3 eV can differ, since a flatter band nearby can outweigh that state.", "The rest of the states lies in shells that aren't named, such as most elements' outer s, or in no orbital, as between the atoms. Most metals' empty p shells aren't projected on, so their neighbours' counts and shares take in part of that weight.", "The remaining notes are on the crystal's structure and ground state.", "A real form can lie above another if it is made at high pressure or temperature. DFT can also misrank two forms, as r²SCAN puts rutile above anatase, and hcp Co above bcc.", "r²SCAN+U can choose the wrong magnetic order, or give one to a crystal that really has none.", "A U can give moments to a compound with one d electron that really has none, as it does the metal SrVO₃, and VO₂, whose ions really pair."], "caution": "Some of these results are doubtful; see the notes after them.", "values": {"filled_shells": {"V 3d": {"electrons_per_atom": 3.0, "centre_eV": -3.46, "lower_mark_eV": -6.9, "upper_mark_eV": -0.1}, "P 3p": {"electrons_per_atom": 1.1, "centre_eV": -6.68, "lower_mark_eV": -10.3, "upper_mark_eV": -3.7}, "O 2p": {"electrons_per_atom": 5.0, "centre_eV": -4.27, "lower_mark_eV": -7.8, "upper_mark_eV": -2.2}}, "shares_within_0.3_eV_of_the_valence_band_top_percent": {"V 3d": 75, "O 2p": 22, "P 3p": 1, "the rest": 2}, "shares_within_0.3_eV_of_the_conduction_band_bottom_percent": {"V 3d": 69, "O 2p": 25, "the rest": 6}, "shares_of_the_highest_filled_state_percent": {"V 3d": 72, "O 2p": 26, "the rest": 2}, "shares_of_the_lowest_empty_state_percent": {"V 3d": 69, "O 2p": 23, "the rest": 7}}, "structure": {"cell": {"a": 8.251, "c": 4.88}, "sites": [["Na", "4c", 0.1744, 0.6744, 0], ["V", "2a", 0, 0, 0.4469], ["P", "4c", 0.3707, 0.8707, 0.4607], ["O", "2a", 0, 0, 0.7727], ["O", "2b", 0.5, 0, 0.3385], ["O", "4c", 0.3719, 0.8719, 0.7658], ["O", "8d", 0.0772, 0.2127, 0.3236]], "relaxed_in": "r²SCAN+U (U = 1 eV on V)", "starting_structure": "a calculated one from the Materials Project"}, "ground_state": {"method": "r²SCAN+U", "program": "our DFT code", "energy_above_hull_meV_per_atom": 48, "magnetic_order": "antiferromagnetic"}, "notes_on_the_results": {"notes": ["What a shell has below the lowest energy that is counted, as in the 2s bands of N, O and F, is left out, so its count can be short. That limit may run through a band here, so the marks and centres of P 3p may depend on it.", "The remaining notes are on the crystal's structure and ground state.", "Another structure of this formula, one from the Materials Project in space group P2_1/c, lies 38 meV per atom below the crystal.", "The electrons with a U may settle in several states, and this is the lowest that a search found in this cell."]}, "run_times": {"this_property": ["Our DFT code, r²SCAN+U single point with density of states (26 atoms, 45 k-points, 588-point k-mesh for the density of states, spin-polarised): 90 s on 16 vCPUs (AMD EPYC)."]}}